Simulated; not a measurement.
{"step": "Ti(Cp)* → Ti(cyclo[CCHCHCHCH])* + H*", "abbreviations": {"Cp": "cyclopentadienyl, C5H5"}, "face": "TiN(100)", "about": "Part of a network of reactions for the thermal atomic layer deposition of TiN on itself. The slab was cut from the crystal at rev-vdW-DF2's lattice (a = 4.230 Å), and is 6.4 Å thick, with its lowest 50% of atoms held and N and Ti outermost. In rev-vdW-DF2 it had the lowest surface energy of 6 endings with the film's own formula, of 6 low-index faces that aren't polar, each in its smallest cell. In rev-vdW-DF2's tests of this slab with Cl, CO and an adatom, a finer k-mesh than the energies' moved an energy of adsorption by up to 0.03 eV (1.4%), a wider cell (where the site was the same) by 0.010 eV (0.5%), and more held layers by 0.12 eV (6.2%), where the percentages are of those energies' mean size. Its low work function can bring the program's warning of density in the vacuum, but 7.5 Å more vacuum moved the energies of NH₃, NH₂ and Br by under 0.001 eV (0.1% of their binding). Vibrations are taken on a rigid slab, so by the reduced mass the stretch of a bond to one of its N, other than H's, can be a quarter or more too low.", "method": "Plane-wave PAW DFT in our DFT code. rev-vdW-DF2 made the structures and vibrations, from starts that learned potentials proposed, and r²SCAN+rVV10, optB88-vdW and RPBE are single points on those structures. optB88-vdW is close kin to rev-vdW-DF2, so their agreement shows little, and RPBE has no dispersion, so it binds large fragments too weakly. A star marks what is adsorbed. Each fragment is alone in its cell on a clean face, where a film that grows is crowded and rough. Energies are electronic, with no zero-point energy unless they say so. The slab is Ti48N48, with its lowest 48 atoms held, in a cell of 1.07 nm² by 25 Å, with a dipole correction. Its k-mesh is 2×2 shifted for structures and 3×3 for energies, which are extrapolated from a Gaussian smearing of 0.2 eV. Each energy had a search for lower electronic states. rev-vdW-DF2's also tested for a magnet, and the other methods have spin only where it found one. Wavenumbers are with the slab held still, so by the reduced mass the stretch of a bond to one of its atoms is too low, by up to about half where that atom is much the lighter. Reactants and products are each at their lowest found, and apart, from runs that aren't among those timed here. Atoms count as bonded within 1.22 times the sum of their covalent radii plus 0.1 Å, and hollows of different stacking aren't told apart.", "search": "The learned potential PET-MAD began 18 scans and 40 guesses with the bonds half made, and refined the lowest, which it also tried at 24 other places. Another learned potential climbed from 32 copies of the lowest tops. DFT tried 2 of the lowest paths, and a lower one may exist. Moves between sites and conformers are taken to be faster than the step. One calculator jumped between all these structures, which is the likely cause of any warning on its trajectory's energy.", "known_errors": ["Against 15 barriers of small molecules on Ru, Rh, Ir and NiAl, derived from measurements (three are those of functionals that match molecular beams, one of them RPBE), the mean absolute error was 0.41 eV (46% of the mean size) in rev-vdW-DF2, 0.50 (55%) in r²SCAN+rVV10, 0.35 (39%) in optB88-vdW and 0.16 (18%) in RPBE. On average rev-vdW-DF2 put the 7 from the gas 0.56 eV (77%) too low, the 5 splittings on the surface 0.29 eV (31%) too low and the 3 recombinations 0.28 eV (22%) too high. In rev-vdW-DF2, 29 differences between them of over 0.2 eV (0.87 on average) were 58% off, and 86% had the right sign. So rev-vdW-DF2 missed our pass mark (0.2 eV and 25%, with differences under 50% off and 85% right in sign). RPBE met it. Trends between faces are barely tested. No measured case had a halogen, a precursor or a large ligand, or was on Mo or a silicide.", "In all 26 whole reactions that were checked against tabulated enthalpies (of metal halides, carbonyls and RuO₄), all four methods put the way from the gaseous precursor to the film too far uphill, by a mean 1.6 to 1.9 eV a molecule (47% to 57% of the mean size). Their spread doesn't show this error, and how it's shared among the steps is unknown.", "A random 162 steps were searched again on PET-MAD alone, about three times as hard and from another seed. In rev-vdW-DF2 its top was over 0.1 eV lower (about 14% of a typical barrier) in 24, and that much higher in 11. Only 10 of the lower ones were converged saddles that lead to the products, and those were at most 0.5 eV lower.", "As a test of the program alone, VASP made r²SCAN+rVV10 single points on the same structures for 1099 steps of smaller fragments without spin. Its barriers differed from our DFT code's by a mean 0.004 eV (0.6% of their mean size), and by at most 0.03."], "outcome": "The top is a saddle that was converged on DFT's forces, with a negative curvature along its mode. DFT relaxations from its two sides gave the structures before and after it. Those could stop at 0.05 eV/Å, so either may be a shelf and no true minimum.", "top_above_the_reactants_eV": {"rev-vdW-DF2": 1.42, "r²SCAN+rVV10": 1.43, "optB88-vdW": 1.51, "RPBE": 1.83, "range": "0.41 eV, 26% of their mean size (0.09 eV without RPBE)"}, "reaction_energy_eV": {"rev-vdW-DF2": 0.96, "r²SCAN+rVV10": 0.74, "optB88-vdW": 0.89, "RPBE": 1.21, "range": "0.47 eV, 49% of their mean size (0.22 eV without RPBE)", "signs": "agree"}, "rates": {"about": "By transition-state theory, at kT/h over the highest in free energy of the top and the two sides, with no tunnelling, diffusion or count of equivalent paths. Where two fragments meet, a constant is per site, and is to be multiplied by both coverages. The adsorbate's atoms vibrate harmonically on a rigid slab, with imaginary modes and those under 50 cm⁻¹ raised to that, which understates the entropy of what is loosely bound.", "°C": [200, 300, 400], "forward": {"rev-vdW-DF2_zero_point_change_to_the_top_eV": -0.16, "rev-vdW-DF2_prefactor_over_the_top_at_300_°C_per_s": "9.7e+11", "log10_rate_constant_per_s": {"rev-vdW-DF2": [-1.5, 0.9, 2.6], "r²SCAN+rVV10": [-1.7, 0.7, 2.4], "optB88-vdW": [-2.4, 0.1, 1.9], "RPBE": [-5.9, -2.8, -0.5], "range": [4.4, 3.7, 3.1], "range_without_RPBE": [0.9, 0.8, 0.7]}}, "backward": {"rev-vdW-DF2_zero_point_change_to_the_top_eV": 0.01, "rev-vdW-DF2_prefactor_over_the_top_at_300_°C_per_s": "3.8e+12", "log10_rate_constant_per_s": {"rev-vdW-DF2": [7.6, 8.4, 9.1], "r²SCAN+rVV10": [5.1, 6.4, 7.3], "optB88-vdW": [5.9, 7.0, 7.9], "RPBE": [5.8, 7.0, 7.9], "range": [2.5, 2.0, 1.8], "range_without_RPBE": [2.5, 2.0, 1.8]}}}, "in_rev-vdW-DF2": {"apart": {"Ti(Cp)*": "Ti to 1 N and 4 Ti", "Ti(cyclo[CCHCHCHCH])*": "Ti to 1 N and 4 Ti; C to 1 Ti", "H*": "H to 1 Ti"}, "along_the_path": {"before": {"eV_against_the_top_on_the_structures_mesh": -1.42, "parting_C8–H9_Å": 1.09, "bonded": "Ti to 1 N and 4 Ti"}, "top": {"eV_against_the_top_on_the_structures_mesh": 0.0, "parting_C8–H9_Å": 1.63, "bonded": "Ti to 1 N and 4 Ti; C to 1 Ti; H to 1 N and 1 Ti"}, "after": {"eV_against_the_top_on_the_structures_mesh": -0.15, "parting_C8–H9_Å": 2.2, "bonded": "Ti to 1 N and 4 Ti; C to 1 Ti; H to 1 N"}}, "at_the_top": {"bonds_to_the_slab_Å": {"Ti1–N(s)": [1.96], "Ti1–Ti(s)": [2.8, 3.01, 3.01, 3.1], "C8–Ti(s)": [2.25], "H9–N(s)": [1.25], "H9–Ti(s)": [1.92]}, "own_bonds_Å": {"Ti1–C2": 2.46, "Ti1–C4": 2.46, "C2–C4": 1.42, "Ti1–C6": 2.3, "C4–C6": 1.42, "Ti1–C8": 2.19, "C6–C8": 1.45, "Ti1–C10": 2.3, "C2–C10": 1.42, "C8–C10": 1.45}, "bader_charge_e": 0.32, "bader_charges_e": {"Ti1": 1.08, "C2": -0.15, "C4": -0.15, "C6": -0.18, "C8": -0.53, "C10": -0.18}, "work_function_eV": {"clean": 3.17, "with_it": 3.45}, "d_band_centre_of_the_bonded_atoms_when_clean_eV": 0.79, "moment_of_the_cell_μB": 1.47, "largest_move_of_a_slab_atom_Å": 0.11, "wavenumbers_cm-1": "1198i 66 96 104 165 196 219 297 338 385 588 631 759 767 804 828 829 868 992 993 1026 1043 1101 1165 1262 1318 1385 1399 1500 3105 3113 3122 3130", "structure_Å": "Ti1 0.00 0.00 1.95; C2 -0.83 -0.89 4.08; H3 -0.23 -1.42 4.82; C4 -1.11 0.50 4.08; H5 -0.76 1.22 4.82; C6 -1.91 0.79 2.95; H7 -2.29 1.77 2.67; C8 -2.13 -0.43 2.19; H9 -3.38 -0.68 1.17; C10 -1.46 -1.46 2.95; H11 -1.43 -2.52 2.67; Ti(s) -1.92 -0.38 -0.05; Ti(s) -0.27 2.18 -0.11; Ti(s) 2.28 0.47 -0.10; Ti(s) 0.59 -2.12 -0.11; N(s) 0.17 0.04 -0.01; N(s) -4.03 -0.81 0.10"}}, "run_times": ["a search for a fragment's poses with the learned potential PET-MAD (107 atoms): 450 s on 16 vCPUs (AMD EPYC).", "a search for a step's saddles with the learned potential PET-MAD (107 atoms): 1,421 s on 16 vCPUs (Intel Xeon).", "rev-vdW-DF2 search for a saddle and its ends in our DFT code, with the learned potential PET-MAD choosing the steps (107 atoms): 1,496 s on 16 vCPUs (AMD EPYC).", "rev-vdW-DF2 relaxation of a slab in our DFT code (96 atoms): 72 s on 16 vCPUs (Intel Xeon).", "rev-vdW-DF2 single point on a slab in our DFT code, with a search for lower electronic states, 2 runs (96 atoms): 53 to 339 s each on 16 vCPUs (AMD EPYC, Intel Xeon).", "r²SCAN+rVV10 single point on a slab in our DFT code, with a search for lower electronic states (96 atoms): 141 s on 16 vCPUs (AMD EPYC).", "optB88-vdW single point on a slab in our DFT code, with a search for lower electronic states (96 atoms): 53 s on 16 vCPUs (AMD EPYC).", "RPBE single point on a slab in our DFT code, with a search for lower electronic states (96 atoms): 125 s on 16 vCPUs (Intel Xeon).", "searches for saddles and their ends with a learned potential, and not DFT (107 atoms): 18 s on one shared H100.", "rev-vdW-DF2 single point on a slab in our DFT code, with a search for lower electronic states (107 atoms): 223 s on 32 vCPUs (AMD EPYC).", "r²SCAN+rVV10 single point on a slab in our DFT code, with a search for lower electronic states (107 atoms): 495 s on 32 vCPUs (Intel Xeon).", "optB88-vdW single point on a slab in our DFT code, with a search for lower electronic states (107 atoms): 580 s on 32 vCPUs (Intel Xeon).", "RPBE single point on a slab in our DFT code, with a search for lower electronic states (107 atoms): 195 s on 32 vCPUs (AMD EPYC).", "rev-vdW-DF2 force constants of an adsorbate by finite differences in our DFT code, 2 runs (107 atoms): 1,312 to 1,443 s each on 16 vCPUs (AMD EPYC)."]}